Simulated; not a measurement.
{"material": "Hf₂Pd on AlGaN₂(10-10)", "family": "contacts to nitride semiconductors", "design": {"semiconductor": "AlGaN2", "face": "(10-10)", "contact": "Hf2Pd"}, "name": "Hf₂Pd on AlGaN₂(10-10)", "semiconductor": "AlGaN2", "semiconductor_face": "(10-10)", "contact": "Hf2Pd", "contact_structure": "relaxed from COD 1522586", "contact_space_group": "I4/mmm", "spin": "none, so any magnetic order is left out", "terminating_element": null, "segregated_element": null, "method": "Periodic cells of alternating semiconductor and contact, each with two interfaces and its own orientation of the contact, which takes the strain. The learned potential PET-MAD chose each cell's endings and arrangement. Our DFT code then relaxed all but the semiconductor's middle in r²SCAN (PAW, 480 eV). A barrier joins r²SCAN's Fermi level to the bulk's HSE06 band edges through the electrostatic potential in that middle, with spin–orbit coupling in the valence edge. It is the named face's, and the interface energy is the mean of that face's and the opposite one's. The interface energy is against the bulk semiconductor and the strained contact, whose strain energy is the learned potential's, at the chemical potentials given, which are in the middle of any range that is left free, and against the pure element for any added atoms. That with no reservoir has each cell at the potentials that favour it least, of those that the two crystals allow with the difference between the two mixed elements held as given. A relaxation has settled once its forces are under 0.12 eV/Å and the next step promises under 0.03 eV, or once they are under 0.35 eV/Å and two steps have gained under 0.03 eV.", "check_against_measurements": {"summary": "This method failed its comparison with measurements on such contacts. Against published electron barriers of 13 contacts on GaN and AlN, it was 1.16 eV off (root mean square), though studies of n-type and p-type layers differ by more than that among themselves. Within one study, the difference between two contacts was 1.00 eV off, which is worse than the 0.42 eV of predicting none. AlGaN₂, BN, most compounds and interface energies are unchecked. That comparison came before the search was made to favour stoichiometric faces, and a rerun of most of its cases was still worse than predicting none. The calculated gaps of GaN and AlN are 3.15 and 5.61 eV, against a measured 3.43 (Liu et al., MRS Proceedings) and 6.02 (Physical Review B 82, 075208, 2010). So these values are this method's, and aren't known to be a real contact's.", "properties": {}}, "notes": ["this face is nonpolar, but the ordered crystal's two sides differ, so the barrier is one side's, and is rough, as the potential's slope in the semiconductor's middle is followed in a straight line to the face", "every interface is clean and at 0 K; the search lets the outer 3 to 4 Å of each crystal mix, which for a reactive metal can take up most or all of the contact, as that may be only 11 Å thick", "the search is short and can miss the lowest arrangement, and the barriers have no image lowering or band bending", "the k-mesh is shifted to leave out the zone's centre, so states at a band's very edge aren't sampled; a negative barrier means that the Fermi level lies in the band, and its size is rough", "VASP supplied the band edges' small steps from the k-mesh to the true extrema, and the spin–orbit shift", "the two mixed elements' chemical potentials differ as the energies of formation of AlN and GaN do, or as nearly as the contact allows", "in choosing the cells, any more or less N than a stoichiometric face has was priced at whichever end of the semiconductor's range of chemical potentials favours it least", "AlGaN₂ is an ordered crystal, which stands for the alloy with equal parts"], "caution": "Some of these results are doubtful; see the notes after them.", "electron_barrier_eV": 1.03, "hole_barrier_eV": 3.15, "hse06_band_gap_eV": 4.18, "interface_energy_J_per_m2": -0.31, "interface_energy_with_no_reservoir_J_per_m2": -0.07, "values_are": "means over the cells", "cells_without_a_result": 0, "barrier_standard_error_eV": 0.27, "barrier_standard_error_is": "from the 0.27 eV by which such a contact's cells usually scatter", "chemical_potentials_against_the_elements_eV": {"Al": -2.6, "Ga": -0.65, "N": -0.65, "Hf": -0.39, "Pd": -0.78}, "cells": [{"contact_face": "(001)", "contact_strains_percent": [4.0, -3.8], "area_angstrom2": 64.1, "formula": "Al38Ga41Hf36N82Pd18", "electron_barrier_eV": 1.03, "hole_barrier_eV": 3.15, "interface_energy_J_per_m2": -0.31, "rough_electron_barrier_at_the_opposite_face_eV": 1.29, "k_mesh": [4, 4, 1], "largest_force_eV_per_angstrom": 0.068, "relaxation_settled": true, "thickest_mixed_layer_angstrom": 2.2, "contact_atoms": 54, "contact_atoms_over_3.6_angstrom_from_the_semiconductors": 28, "structure_from_the_learned_potential": {"lattice_angstrom": [[6.291, 0.0, 0.0], [0.0, 10.195, 0.0], [1.531, -2.898, 43.96]], "species": ["Pd", "Pd", "Pd", "Pd", "Pd", "Pd", "Hf", "Ga", "Hf", "Hf", "Hf", "Hf", "N", "Ga", "Hf", "N", "N", "N", "Ga", "Ga", "N", "N", "Al", "N", "Al", "N", "Al", "Al", "N", "N", "N", "Ga", "Ga", "N", "N", "Ga", "Ga", "N", "N", "Al", "Al", "Al", "N", "Al", "N", "N", "N", "N", "N", "Ga", "Ga", "Ga", "Ga", "Al", "N", "Al", "N", "Al", "N", "Al", "N", "Ga", "N", "Ga", "N", "Ga", "N", "Ga", "N", "Al", "N", "Al", "N", "Al", "N", "Al", "N", "Ga", "N", "Ga", "N", "Ga", "N", "Ga", "N", "Al", "N", "Al", "N", "Al", "N", "Al", "N", "Ga", "N", "Ga", "N", "Ga", "N", "Ga", "N", "Al", "N", "Al", "N", "Al", "N", "Al", "N", "Ga", "N", "Ga", "N", "Ga", "N", "Ga", "N", "Al", "N", "Al", "N", "Al", "N", "Al", "N", "Ga", "N", "Ga", "N", "Ga", "N", "Ga", "N", "Al", "Al", "Al", "Al", "N", "N", "N", "N", "N", "N", "N", "N", "Ga", "Ga", "Ga", "Ga", "Al", "Al", "Al", "Al", "N", "N", "N", "N", "N", "N", "N", "N", "Ga", "Ga", "Ga", "Ga", "Al", "Al", "N", "N", "N", "N", "Hf", "Hf", "N", "Hf", "Hf", "Hf", "Hf", "Ga", "Pd", "Pd", "Pd", "Pd", "Pd", "Pd", "Hf", "Hf", "Hf", "Hf", "Hf", "Hf", "Hf", "Hf", "Hf", "Hf", "Hf", "Hf", "Pd", "Pd", "Pd", "Pd", "Pd", "Pd", "Hf", "Hf", "Hf", "Hf", "Hf", "Hf", "Hf", "Hf", "Hf", "Hf", "Hf", "Hf"], "cartesian_positions_angstrom": [[3.263, 6.076, -16.679], [6.215, 9.904, -16.691], [6.229, 5.983, -16.679], [0.122, 2.751, -16.41], [3.063, 2.675, -16.369], [3.277, 9.853, -16.653], [1.563, 7.955, -15.766], [4.847, 8.005, -15.477], [4.724, 0.921, -14.517], [1.578, 0.58, -14.511], [4.734, 4.989, -14.447], [1.566, 5.129, -14.447], [4.69, 2.973, -14.035], [0.103, 7.617, -13.356], [3.124, 7.738, -13.333], [0.012, 0.686, -13.176], [3.152, 0.592, -13.163], [0.003, 5.429, -13.146], [0.193, 2.758, -13.129], [2.929, 2.727, -13.132], [3.172, 5.631, -13.137], [6.284, 8.286, -11.479], [6.29, 10.201, -11.396], [3.143, 8.336, -11.385], [3.149, 10.239, -11.335], [3.138, 3.209, -11.298], [0.001, 5.077, -11.285], [3.153, 5.095, -11.288], [0.008, 3.199, -11.282], [1.564, 0.562, -10.458], [4.73, 0.561, -10.458], [1.546, 7.645, -10.458], [4.742, 7.642, -10.462], [1.574, 5.689, -10.434], [4.723, 5.686, -10.43], [4.722, 2.518, -10.419], [1.57, 2.523, -10.376], [1.564, 8.3, -8.662], [4.724, 8.301, -8.664], [1.569, 10.192, -8.62], [4.724, 10.193, -8.621], [4.719, 5.098, -8.597], [4.716, 3.204, -8.625], [1.574, 5.104, -8.596], [1.574, 3.21, -8.602], [3.146, 0.572, -7.732], [0.0, 0.577, -7.725], [3.147, 5.681, -7.718], [-0.0, 5.678, -7.716], [3.146, 7.643, -7.728], [6.289, 7.64, -7.716], [6.287, 2.543, -7.698], [3.149, 2.54, -7.698], [3.146, 0.007, -5.897], [3.145, 8.308, -5.921], [3.146, 5.108, -5.89], [3.146, 3.214, -5.902], [0.001, 0.008, -5.894], [-0.0, 8.309, -5.915], [0.001, 5.106, -5.888], [-0.001, 3.213, -5.902], [1.573, 7.647, -4.994], [1.573, 5.681, -4.994], [1.573, 2.55, -4.994], [1.573, 0.584, -4.994], [4.718, 7.647, -4.994], [4.718, 5.681, -4.994], [4.718, 2.55, -4.994], [4.718, 0.584, -4.994], [4.718, 0.012, -3.178], [4.718, 8.314, -3.178], [4.718, 5.109, -3.178], [4.718, 3.217, -3.178], [1.573, 0.012, -3.178], [1.573, 8.314, -3.178], [1.573, 5.109, -3.178], [1.573, 3.217, -3.178], [3.145, 7.647, -2.27], [3.145, 5.681, -2.27], [3.145, 2.55, -2.27], [3.145, 0.584, -2.27], [0.0, 7.647, -2.27], [0.0, 5.681, -2.27], [0.0, 2.55, -2.27], [0.0, 0.584, -2.27], [0.0, 0.012, -0.454], [0.0, 8.314, -0.454], [0.0, 5.109, -0.454], [0.0, 3.217, -0.454], [3.145, 0.012, -0.454], [3.145, 8.314, -0.454], [3.145, 5.109, -0.454], [3.145, 3.217, -0.454], [4.718, 7.647, 0.454], [4.718, 5.681, 0.454], [4.718, 2.55, 0.454], [4.718, 0.584, 0.454], [1.573, 7.647, 0.454], [1.573, 5.681, 0.454], [1.573, 2.55, 0.454], [1.573, 0.584, 0.454], [1.573, 0.012, 2.27], [1.573, 8.314, 2.27], [1.573, 5.109, 2.27], [1.573, 3.217, 2.27], [4.718, 0.012, 2.27], [4.718, 8.314, 2.27], [4.718, 5.109, 2.27], [4.718, 3.217, 2.27], [0.0, 7.647, 3.178], [0.0, 5.681, 3.178], [0.0, 2.55, 3.178], [0.0, 0.584, 3.178], [3.145, 7.647, 3.178], [3.145, 5.681, 3.178], [3.145, 2.55, 3.178], [3.145, 0.584, 3.178], [3.145, 0.012, 4.994], [3.145, 8.314, 4.994], [3.145, 5.109, 4.994], [3.145, 3.217, 4.994], [0.0, 0.012, 4.994], [0.0, 8.314, 4.994], [0.0, 5.109, 4.994], [0.0, 3.217, 4.994], [1.573, 7.649, 5.891], [1.572, 5.685, 5.912], [1.573, 2.552, 5.891], [1.571, 0.588, 5.903], [4.718, 7.649, 5.891], [4.718, 5.685, 5.912], [4.718, 2.552, 5.891], [4.718, 0.588, 5.904], [4.721, 10.205, 7.696], [1.571, 10.205, 7.696], [1.573, 5.107, 7.707], [4.719, 5.107, 7.707], [1.572, 3.216, 7.729], [4.718, 8.31, 7.728], [4.718, 3.216, 7.729], [1.572, 8.31, 7.728], [3.146, 0.588, 8.6], [6.291, 0.583, 8.617], [6.29, 5.681, 8.633], [3.145, 5.679, 8.635], [6.291, 2.544, 8.611], [3.145, 2.549, 8.612], [3.145, 7.642, 8.612], [6.291, 7.645, 8.615], [3.146, 10.205, 10.375], [0.001, 5.106, 10.414], [0.001, 10.203, 10.408], [3.147, 5.106, 10.42], [6.291, 3.216, 10.465], [3.145, 8.311, 10.462], [3.145, 3.218, 10.471], [6.291, 8.311, 10.467], [4.706, 0.587, 11.285], [1.586, 0.587, 11.285], [4.721, 5.702, 11.34], [1.571, 5.704, 11.339], [4.72, 2.545, 11.345], [1.572, 2.544, 11.347], [1.574, 7.677, 11.356], [4.717, 7.676, 11.356], [4.582, 10.244, 13.081], [1.712, 10.243, 13.085], [4.752, 3.133, 13.238], [1.542, 3.134, 13.24], [4.7, 8.254, 13.234], [1.592, 8.255, 13.234], [1.57, 5.267, 13.379], [4.726, 5.266, 13.382], [6.29, 0.354, 13.885], [0.003, 2.329, 14.442], [3.149, 2.59, 14.474], [0.001, 8.442, 14.594], [3.146, 7.974, 14.601], [3.149, 5.212, 15.59], [1.682, 9.882, 16.479], [4.618, 9.882, 16.482], [1.459, 6.845, 16.567], [4.836, 6.846, 16.57], [1.524, 3.377, 16.657], [4.77, 3.377, 16.658], [0.003, 8.468, 18.232], [0.002, 5.096, 18.214], [0.001, 1.566, 18.026], [3.147, 8.387, 18.216], [3.148, 5.079, 18.356], [3.146, 1.607, 18.018], [4.71, 10.197, 20.165], [4.732, 6.726, 20.295], [4.731, 3.282, 20.143], [1.58, 10.197, 20.165], [1.56, 6.725, 20.297], [1.56, 3.282, 20.142], [3.141, 1.681, 21.868], [3.14, 8.537, 21.845], [3.144, 4.892, 21.931], [-0.003, 1.659, 21.899], [-0.001, 8.57, 21.869], [0.002, 4.878, 21.93], [4.7, 10.16, 23.579], [4.726, 6.769, 23.54], [4.726, 3.245, 23.65], [1.578, 10.161, 23.588], [1.56, 6.776, 23.551], [1.564, 3.243, 23.653], [3.15, 1.534, 25.78], [3.15, 8.489, 25.684], [3.148, 5.061, 25.363], [-0.016, 1.48, 25.716], [-0.019, 8.534, 25.607], [0.004, 5.056, 25.604]]}, "structure_relaxed_in_r2scan": {"lattice_angstrom": [[6.291, 0.0, 0.0], [0.0, 10.195, 0.0], [1.566, -2.766, 43.983]], "species": ["Pd", "Pd", "Pd", "Pd", "Pd", "Pd", "Hf", "Ga", "Hf", "Hf", "Hf", "Hf", "N", "Ga", "Hf", "N", "N", "N", "Ga", "Ga", "N", "N", "Al", "N", "Al", "N", "Al", "Al", "N", "N", "N", "Ga", "Ga", "N", "N", "Ga", "Ga", "N", "N", "Al", "Al", "Al", "N", "Al", "N", "N", "N", "N", "N", "Ga", "Ga", "Ga", "Ga", "Al", "N", "Al", "N", "Al", "N", "Al", "N", "Ga", "N", "Ga", "N", "Ga", "N", "Ga", "N", "Al", "N", "Al", "N", "Al", "N", "Al", "N", "Ga", "N", "Ga", "N", "Ga", "N", "Ga", "N", "Al", "N", "Al", "N", "Al", "N", "Al", "N", "Ga", "N", "Ga", "N", "Ga", "N", "Ga", "N", "Al", "N", "Al", "N", "Al", "N", "Al", "N", "Ga", "N", "Ga", "N", "Ga", "N", "Ga", "N", "Al", "N", "Al", "N", "Al", "N", "Al", "N", "Ga", "N", "Ga", "N", "Ga", "N", "Ga", "N", "Al", "Al", "Al", "Al", "N", "N", "N", "N", "N", "N", "N", "N", "Ga", "Ga", "Ga", "Ga", "Al", "Al", "Al", "Al", "N", "N", "N", "N", "N", "N", "N", "N", "Ga", "Ga", "Ga", "Ga", "Al", "Al", "N", "N", "N", "N", "Hf", "Hf", "N", "Hf", "Hf", "Hf", "Hf", "Ga", "Pd", "Pd", "Pd", "Pd", "Pd", "Pd", "Hf", "Hf", "Hf", "Hf", "Hf", "Hf", "Hf", "Hf", "Hf", "Hf", "Hf", "Hf", "Pd", "Pd", "Pd", "Pd", "Pd", "Pd", "Hf", "Hf", "Hf", "Hf", "Hf", "Hf", "Hf", "Hf", "Hf", "Hf", "Hf", "Hf"], "cartesian_positions_angstrom": [[3.192, 5.942, -16.653], [6.206, 9.828, -16.688], [6.241, 5.848, -16.624], [0.067, 2.585, -16.544], [3.071, 2.511, -16.504], [3.287, 9.739, -16.625], [1.512, 7.911, -15.753], [4.889, 7.955, -15.38], [4.734, 0.948, -14.536], [1.579, 0.544, -14.515], [4.702, 4.967, -14.394], [1.526, 5.14, -14.349], [4.691, 2.977, -13.991], [0.123, 7.64, -13.338], [3.036, 7.807, -13.386], [0.022, 0.714, -13.163], [3.153, 0.579, -13.164], [-0.045, 5.547, -13.086], [0.211, 2.759, -13.158], [2.911, 2.737, -13.166], [3.162, 5.704, -13.103], [6.29, 8.308, -11.448], [6.298, 10.218, -11.406], [3.15, 8.34, -11.379], [3.153, 10.24, -11.351], [3.135, 3.227, -11.298], [-0.007, 5.099, -11.275], [3.15, 5.119, -11.299], [0.015, 3.221, -11.284], [1.571, 0.584, -10.447], [4.733, 0.581, -10.453], [1.557, 7.659, -10.471], [4.736, 7.656, -10.481], [1.573, 5.704, -10.411], [4.715, 5.702, -10.403], [4.722, 2.537, -10.451], [1.574, 2.544, -10.393], [1.569, 8.311, -8.648], [4.725, 8.312, -8.654], [1.572, 10.204, -8.632], [4.725, 10.205, -8.636], [4.716, 5.108, -8.602], [4.718, 3.211, -8.623], [1.575, 5.114, -8.601], [1.575, 3.219, -8.592], [3.149, 0.582, -7.724], [0.002, 0.584, -7.719], [3.146, 5.689, -7.704], [-0.001, 5.686, -7.704], [3.149, 7.65, -7.735], [6.29, 7.647, -7.726], [6.287, 2.548, -7.71], [3.152, 2.546, -7.709], [3.146, 0.008, -5.905], [3.146, 8.309, -5.913], [3.146, 5.108, -5.895], [3.147, 3.213, -5.896], [0.0, 0.009, -5.903], [-0.0, 8.309, -5.908], [-0.0, 5.107, -5.895], [-0.001, 3.213, -5.896], [1.573, 7.647, -4.994], [1.573, 5.681, -4.994], [1.573, 2.55, -4.994], [1.573, 0.584, -4.994], [4.718, 7.647, -4.994], [4.718, 5.681, -4.994], [4.718, 2.55, -4.994], [4.718, 0.584, -4.994], [4.718, 0.012, -3.178], [4.718, 8.314, -3.178], [4.718, 5.109, -3.178], [4.718, 3.217, -3.178], [1.573, 0.012, -3.178], [1.573, 8.314, -3.178], [1.573, 5.109, -3.178], [1.573, 3.217, -3.178], [3.145, 7.647, -2.27], [3.145, 5.681, -2.27], [3.145, 2.55, -2.27], [3.145, 0.584, -2.27], [0.0, 7.647, -2.27], [0.0, 5.681, -2.27], [0.0, 2.55, -2.27], [0.0, 0.584, -2.27], [0.0, 0.012, -0.454], [0.0, 8.314, -0.454], [0.0, 5.109, -0.454], [0.0, 3.217, -0.454], [3.145, 0.012, -0.454], [3.145, 8.314, -0.454], [3.145, 5.109, -0.454], [3.145, 3.217, -0.454], [4.718, 7.647, 0.454], [4.718, 5.681, 0.454], [4.718, 2.55, 0.454], [4.718, 0.584, 0.454], [1.573, 7.647, 0.454], [1.573, 5.681, 0.454], [1.573, 2.55, 0.454], [1.573, 0.584, 0.454], [1.573, 0.012, 2.27], [1.573, 8.314, 2.27], [1.573, 5.109, 2.27], [1.573, 3.217, 2.27], [4.718, 0.012, 2.27], [4.718, 8.314, 2.27], [4.718, 5.109, 2.27], [4.718, 3.217, 2.27], [0.0, 7.647, 3.178], [0.0, 5.681, 3.178], [0.0, 2.55, 3.178], [0.0, 0.584, 3.178], [3.145, 7.647, 3.178], [3.145, 5.681, 3.178], [3.145, 2.55, 3.178], [3.145, 0.584, 3.178], [3.145, 0.012, 4.994], [3.145, 8.314, 4.994], [3.145, 5.109, 4.994], [3.145, 3.217, 4.994], [0.0, 0.012, 4.994], [0.0, 8.314, 4.994], [0.0, 5.109, 4.994], [0.0, 3.217, 4.994], [1.572, 7.649, 5.901], [1.573, 5.686, 5.904], [1.573, 2.553, 5.902], [1.572, 0.591, 5.893], [4.718, 7.649, 5.901], [4.718, 5.686, 5.904], [4.718, 2.553, 5.902], [4.719, 0.591, 5.893], [4.72, 10.21, 7.698], [1.57, 10.21, 7.698], [1.572, 5.112, 7.716], [4.718, 5.112, 7.716], [1.572, 3.218, 7.725], [4.718, 8.313, 7.723], [4.718, 3.218, 7.725], [1.572, 8.313, 7.723], [3.145, 0.597, 8.583], [6.291, 0.591, 8.601], [6.291, 5.688, 8.626], [3.145, 5.685, 8.627], [6.291, 2.552, 8.63], [3.145, 2.558, 8.633], [3.145, 7.646, 8.627], [6.291, 7.649, 8.632], [3.145, 10.218, 10.376], [-0.0, 5.113, 10.437], [-0.0, 10.213, 10.411], [3.145, 5.117, 10.444], [6.291, 3.224, 10.456], [3.145, 8.322, 10.448], [3.145, 3.228, 10.466], [6.291, 8.32, 10.456], [4.706, 0.599, 11.261], [1.584, 0.599, 11.261], [4.722, 5.713, 11.328], [1.569, 5.713, 11.327], [4.722, 2.555, 11.372], [1.569, 2.555, 11.372], [1.575, 7.68, 11.37], [4.716, 7.679, 11.37], [4.586, 10.257, 13.071], [1.704, 10.258, 13.071], [4.768, 3.138, 13.241], [1.522, 3.138, 13.241], [4.7, 8.3, 13.212], [1.59, 8.301, 13.212], [1.613, 5.286, 13.384], [4.676, 5.285, 13.385], [6.291, 0.384, 13.831], [-0.001, 2.296, 14.472], [3.144, 2.595, 14.456], [-0.0, 8.463, 14.607], [3.145, 7.993, 14.567], [3.143, 5.167, 15.58], [1.667, 9.932, 16.436], [4.624, 9.93, 16.437], [1.485, 6.84, 16.563], [4.806, 6.838, 16.563], [1.568, 3.306, 16.691], [4.725, 3.305, 16.689], [0.0, 8.501, 18.202], [0.002, 5.069, 18.148], [0.0, 1.545, 18.108], [3.146, 8.427, 18.196], [3.146, 5.063, 18.346], [3.146, 1.551, 18.083], [4.706, 10.155, 20.199], [4.74, 6.746, 20.226], [4.734, 3.289, 20.142], [1.585, 10.154, 20.2], [1.553, 6.746, 20.225], [1.558, 3.29, 20.14], [3.138, 1.713, 21.901], [3.14, 8.44, 21.911], [3.147, 4.981, 21.908], [-0.004, 1.658, 21.879], [0.002, 8.468, 21.905], [0.002, 4.936, 21.904], [4.7, 10.164, 23.626], [4.738, 6.752, 23.611], [4.735, 3.277, 23.669], [1.58, 10.166, 23.638], [1.555, 6.758, 23.612], [1.549, 3.275, 23.675], [3.146, 1.56, 25.749], [3.156, 8.477, 25.668], [3.144, 5.029, 25.415], [-0.016, 1.535, 25.722], [-0.013, 8.545, 25.615], [0.01, 5.034, 25.679]]}}], "notes_on_the_results": {"notes": ["in its cell the two crystals have mixed, so the interface isn't abrupt: the barrier there is that of the mixed layer found, and not of the contact's own crystal and face, and the interface energy includes the heat of that reaction, as far as this thin cell and short search let it go", "the search could add or remove atoms at the chemical potentials given, as if from a reservoir, and the interface energy includes what that gained; had the two crystals been their only source, with pure elements left over or the alloy's proportions shifted, the same cells would give −0.07 J/m², or less if those elements reacted in turn"]}, "run_times": ["structure search with the learned potential PET-MAD (215 atoms): 907 s on 16 vCPUs (AMD EPYC).", "r²SCAN relaxation in our DFT code (215 atoms): 622 s on 16 vCPUs (AMD EPYC).", "r²SCAN single point in our DFT code (215 atoms): 4,459 s on 16 vCPUs (AMD EPYC)."]}